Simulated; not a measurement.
{"formula": "Ni2RhZn6", "space_group": "P-3m1", "property": "optical response and colour of a metal", "method": {"name": "r²SCAN", "program": "dft", "known_error": "In our tests on 21 metals, its reflectance near 633 nm missed the measured one by 4 percentage points in the median, but by 19 to 28 in copper, TiN and AuAl₂, and in an earlier test by 38 in VN."}, "notes": ["The spectrum is that of independent particles, without local fields or spin–orbit coupling. The free electrons' damping isn't calculated, but taken as 0.1 eV. The transitions between bands are smeared by 0.1 eV, and their lifetimes, which would smooth peaks and dips, are left out.", "A reflectance is a flat surface's at normal incidence, and the colour is that of its mirror reflection in daylight. They and ε are means over polarisations. The film is free-standing and has that mean ε, and the sunlight is AM1.5G. The sphere is far smaller than the wavelength, and a value for a range is a mean over photon energy. The dip is the lowest clear local minimum from 390 to 750 nm, and its place is only rough.", "The lowest plasmon is taken as the first energy at which ε₁ rises through zero with an ε₂ under 2, or under 5 if that zero is sharp. The strongest peak of energy loss can lie far higher. Over 8 eV ε₁ often grazes zero, so the plasmon can be many eV wide, and another zero could have counted. Its energy hasn't been tested against measurement."], "values": {"unscreened_plasma_energy_of_free_electrons_eV": 5.37, "least_unscreened_plasma_energy_over_polarisations_eV": 4.6, "polarisation_of_plasmon_and_onset": "across c", "lowest_plasmon_eV": 13.46, "interband_onset_eV": null, "reflectance_percent": {"450 nm": 47, "550 nm": 58, "633 nm": 57, "650 nm": 57}, "permittivity_at_633_nm": {"ε1": -4.6, "ε2": 18}, "dip_in_reflectance": {"wavelength_nm": 420, "reflectance_percent": 41}, "interband_ε2": {"0.5 eV": 94, "0.75 eV": 42, "1 eV": 25, "1.25 eV": 24, "1.5 eV": 20, "2 eV": 18, "3 eV": 10, "5 eV": 8.7}, "plasmonic_quality_−ε1/ε2_at_633_nm": 0.25, "colour_CIELAB": {"L*": 80, "a*": -4, "b*": 10, "C*": 10}, "sunlight_absorbed_by_an_opaque_piece_percent": 36, "daylight_through_a_10_nm_film_percent": 27, "width_of_hyperbolic_range_eV": 0.0, "absorption_of_a_small_sphere_in_water_um2_per_um3": {"400 to 700 nm": 20, "700 to 1350 nm": 5.5}, "mean_interband_ε2_from_800_to_2500_nm": 35}, "structure": {"cell": {"a": 4.14, "c": 7.733}, "sites": [["Ni", "2d", "1/3", "2/3", 0.2292], ["Rh", "1a", 0, 0, 0], ["Zn", "2c", 0, 0, 0.3222], ["Zn", "2d", "1/3", "2/3", 0.5582], ["Zn", "2d", "1/3", "2/3", 0.8929]], "relaxed_in": "r²SCAN", "starting_structure": "a calculated one from the Alexandria database"}, "ground_state": {"method": "r²SCAN", "program": "dft", "energy_above_hull_meV_per_atom": 88, "magnetic_order": "none"}, "notes_on_the_results": {"notes": ["The free electrons' plasma energy is 5.37 eV (5.7 across c and 4.6 along c). The plasmon is given for light polarised across c, where the crystal conducts best. That polarisation's ε₁ first rises through zero at 2.93 eV, but with an ε₂ of 9.9 that is too damped to count as a plasmon. The lowest zero that is sharp, or has little loss, is the plasmon at 13.46 eV.", "Up to 8 eV, the mean ε₂ of the transitions between bands has a local peak of 15 at 3.7 eV. For light polarised across c, the ε₂ of the transitions between bands is already over 1 at 0.3 eV, the lowest energy that is looked at, so no onset is given. A clear window, in which it stays under 1 just above the plasmon, is looked for only where the plasmon lies under 5 eV.", "At 633 nm, depending on the polarisation, it reflects 54% across c and 63% along c, a contrast of 8 points by the unrounded values.", "Between 0.5 and 5 eV, a small sphere of it in water absorbs with its most prominent peak at 2.78 eV, where its cross-section for each volume is 31 μm² per μm³ and ε is −0.67 + 7.9i for the polarisation that absorbs most. By 5 eV that cross-section has risen further, to 60. The sphere's plasmon needs ε₁ near −3.5 and a small ε₂.", "From 4.70 eV to 4.88 eV, ε₁ is negative for one polarisation and positive for another, and that is the widest of several such stretches. But to count as hyperbolic it has to be larger in size than ε₂ in both, and no such range is 0.05 eV wide. Within that stretch it comes nearest at 4.76 eV, where ε is −3.7 + 9.0i across c and 0.48 + 8.6i along c."]}, "run_times": {"this_property": ["r²SCAN single point with independent-particle optics (9 atoms, 576 k-points, 116 bands, k·p interpolation between the k-points): 64 s on 4 vCPUs (AMD EPYC)."]}}